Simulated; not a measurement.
{"formula": "TiO2", "space_group": "I4_1/amd", "property": "the electronic and static permittivities, Born charges and optical vibrations at Γ", "method": {"name": "the dielectric response, starting from the crystal as relaxed in r²SCAN", "program": "our DFT code", "run_in": "r²SCAN", "as_run": ["Our DFT code calculated the response to a field and the vibrations at Γ by perturbation theory in r²SCAN, for the relaxed crystal. The k-mesh may be coarse for the vibrations. It wasn't refined further, since a small error in their forces would change the static permittivity by under 4%."], "by_quantity": ["birefringence: r²SCAN, of the electrons alone, at long wavelengths; in size", "refractive index: r²SCAN, of the electrons alone, at long wavelengths"], "in_general": "Perturbation theory gives the electronic permittivity and, except in most magnets, the Born charges. Where it can't take the ground state's functional, another stands in. Harmonic vibrations give the ions' part. Against measurements, r²SCAN's electronic permittivity was typically 5% off (HSE06's 2%), at worst 31% high or 66% low, and the top frequency 3%. Across 120 crystals, r²SCAN's static permittivity was typically 4% off below 20, and 21% above. Our DFT code gives the electrons' response and force constants. A repeat uses VASP. Our own scripts take slopes where runs give only forces or Berry phases, impose symmetry and sum rules, find the modes, and apply Gonze and Lee's formulas."}, "notes": ["Our DFT code calculated the response to a field and the vibrations at Γ by perturbation theory in r²SCAN, for the relaxed crystal. The k-mesh may be coarse for the vibrations. It wasn't refined further, since a small error in their forces would change the static permittivity by under 4%."], "values": {"electronic_permittivity": 6.01, "static_permittivity": 47.0, "refractive_index": 2.452, "birefringence": 0.089, "lowest_optical_vibration_at_Γ_in_cm⁻¹": 137, "highest_vibration_at_Γ_without_the_longitudinal_shift_in_cm⁻¹": 631, "highest_vibration_at_Γ_with_the_longitudinal_shift_in_cm⁻¹": 860}, "structure": {"origin_choice": 2, "cell": {"a": 3.778, "c": 9.583}, "sites": [["Ti", "4a", 0, 0.75, 0.125], ["O", "8e", 0, 0.25, 0.0823]], "relaxed_in": "r²SCAN", "starting_structure": "a measured one from the Crystallography Open Database"}, "notes_on_the_results": {"notes": ["Electronic permittivity ε∞, with the ions held: 6.16 in the plane of a and b and 5.72 along c, with a mean of 6.01. Well below the gap and above the vibrations, the mean gives a refractive index of 2.452, and the birefringence is 0.089, with the lower index for a field along c.", "Born charges in e, as means over directions: Ti +6.17, O −3.08 (principal values −5.30, −2.83 and −1.12).", "Static permittivity, with the ions free and the cell held: 57.0 in the plane of a and b and 27.0 along c, with a mean of 47.0. Of the 41.0 that the ions add to the mean, 28.5 comes from the vibration at 238 cm⁻¹ (kinetic energy 61% O and 39% Ti), 7.09 from that at 336 cm⁻¹ (60% O and 40% Ti) and 5.45 from that at 424 cm⁻¹ (98% O). The polar vibrations' mean frequency, weighted by what each adds and taken over inverse squares, is 262 cm⁻¹.", "Optical vibrations at Γ, without the longitudinal shift, in cm⁻¹: 137 (×2), 184 (×2), 238* (×2), 336*, 384, 424* (×2), 505, 522, 547, 631 (×2). Those marked * are infrared-active. The lowest one's kinetic energy is 100% Ti, and the highest one's 100% O. With the field that a long polar wave brings, the highest frequency in any direction is 860 cm⁻¹, and that vibration's kinetic energy is 71% O and 29% Ti."]}, "run_times": {"this_calculation": ["Our DFT code, r²SCAN DFPT Γ-point phonons, permittivity and Born charges with their ground state (6 atoms, 200 k-points, further k-points of its own for the field's response): 23 s on 4 vCPUs (Intel Xeon)."]}}